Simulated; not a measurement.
{"formula": "Na2ZnSbH", "space_group": "P2_1/m", "property": "relaxed structure and formation energy", "method": {"name": "r²SCAN", "program": "dft", "known_error": "On compounds other than oxides and halides in our tests, it missed measured formation enthalpies by 0.06 eV per atom and volumes by 1.6% on average. Its competing phases and elements may have used any of our builds. Put on one zero, their energies agreed within 0.13 meV per atom in nine of ten, but about one magnetic run in fifty ended in another state."}, "notes": ["The values with spin–orbit coupling rest on a further run, with no atom moved. All the others leave it out.", "The hull is built from a list of measured and predicted phases of these elements, in the same method. Most of those were relaxed by a learned potential and then loosely by DFT, which in a few left the potential's cell as it was.", "The formation energy leaves out zero-point energy, which matters with so much hydrogen.", "A label such as Na1 counts that element's sites, in the structure's order.", "The formation energy is relative to bcc Na, hcp Zn, rhombohedral Sb and H₂ molecules.", "Our list of phases has no other structure of this formula, so none was compared.", "The gap in r²SCAN is typically 20 to 30% too narrow, by our tests.", "With spin–orbit coupling a gap in r²SCAN is usually too narrow, so it needn't be nearer the real one than the gap without."], "structure": {"cell": {"a": 6.335, "b": 4.383, "c": 8.435, "beta": 108.91}, "sites": [["Na", "2e", 0.1888, 0.25, 0.406], ["Na", "2e", 0.2236, 0.25, 0.9516], ["Zn", "2e", 0.5771, 0.25, 0.7629], ["Sb", "2e", 0.6558, 0.25, 0.2928], ["H", "2e", 0.8484, 0.25, 0.842]], "relaxed_in": "r²SCAN", "before_relaxation": {"source": "a calculated one from the Alexandria database", "space_group": "P2_1/m", "cell": {"a": 6.436, "b": 4.439, "c": 8.318, "beta": 109.72}, "sites": [["Na", "2e", 0.1659, 0.25, 0.395], ["Na", "2e", 0.2386, 0.25, 0.9447], ["Zn", "2e", 0.5883, 0.25, 0.7398], ["Sb", "2e", 0.646, 0.25, 0.3026], ["H", "2e", 0.8611, 0.25, 0.8243]]}}, "values": {"formation_energy_eV_per_atom": -0.37, "energy_above_hull_meV_per_atom": 20, "cohesive_energy_eV_per_atom": 2.07, "band_gap_eV": 1.77, "gap_is_direct": false, "least_direct_gap_eV": 2.04, "density_g_per_cm3": 3.51, "volume_Å3_per_atom": 22.15, "magnetic_order": "none", "formation_energy_with_spin_orbit_eV_per_atom": -0.37, "band_gap_with_spin_orbit_eV": 1.61, "least_direct_gap_with_spin_orbit_eV": 1.95, "dimensions_of_bonding": 3, "is_polar": false, "nearest_neighbours_Å": {"Zn–H": 1.63, "Na–H": 2.25, "Zn–Sb": 2.6}, "neighbours": {"Na1": "2 H at 2.99 Å, 4 Sb (1 at 3.20, 2 at 3.26 and 1 at 3.39 Å) and 3 Zn (1 at 3.21 and 2 at 3.23 Å)", "Na2": "1 H at 2.25 Å, 3 Zn (1 at 3.14 and 2 at 3.20 Å) and 3 Sb (2 at 3.26 and 1 at 3.27 Å)", "Zn": "1 H at 1.63 Å, 2 Sb at 2.60 Å (Sb–Zn–Sb 115°) and 6 Na at 3.14 to 3.23 Å", "Sb": "2 Zn at 2.60 Å (115° apart) and 7 Na at 3.20 to 3.39 Å", "H": "1 Zn at 1.63 Å and 5 Na (1 at 2.25, 2 at 2.93 and 2 at 2.99 Å)"}, "shortest_distances_of_other_pairs_Å": {"Na–Na": 3.87}, "lowest_mixture_of_other_formulas": [{"formula": "Na2ZnH4", "space_group": "Pnma", "share_of_atoms": 0.35, "formation_energy_eV_per_atom": -0.232, "structure_is_by_analogy": true}, {"formula": "NaZnSb", "space_group": "Pnma", "share_of_atoms": 0.35, "formation_energy_eV_per_atom": -0.419, "structure_is_by_analogy": true}, {"formula": "Na11Zn2Sb5", "space_group": "P-1", "share_of_atoms": 0.3, "formation_energy_eV_per_atom": -0.542, "structure_is_from": "OQMD"}], "energy_above_that_mixture_meV_per_atom": 20}, "notes_on_the_results": {"notes": ["DFT reaches this structure both by itself and after a learned potential has taken the relaxation's first steps. No distortion of lower symmetry was looked for, except any that an order of spins or orbitals brings, so the crystal may be unstable against one.", "The NaZnSb in the mixture lies 9 meV per atom below a measured form, which is in space group P4/nmm (COD 7221369).", "No moments survive from a start with parallel spins.", "The band gap is indirect, from Γ to a point near k = (0.17, 0.48, −0.5). The least direct gap lies at a point near k = (0.15, 0.47, −0.48). Here k is in the reciprocal axes of the conventional cell."]}, "run_times": {"relaxation_and_ground_state": ["The learned potential PET-MAD, first guess at the structure, which DFT may not use (10 atoms): 10 s on 4 vCPUs (AMD EPYC).", "r²SCAN single point, 4 runs (10 atoms): from 8 s (36 k-points) to 14 s (180 k-points) on 4 vCPUs (Intel Xeon), summing to 46 s.", "r²SCAN relaxation, 3 runs (10 atoms): from 7 s (36 k-points, 4 steps) to 22 s (50 k-points, 8 steps) on 4 vCPUs (Intel Xeon), summing to 47 s.", "r²SCAN single point with band energies (10 atoms, 50 k-points, bands at 109 k-points): 10 s on 16 vCPUs (Intel Xeon).", "r²SCAN single point with band energies, 5 runs (10 atoms, 50 k-points): from 9 s (bands at 17 k-points) to 16 s (bands at 84 k-points) on 4 vCPUs (Intel Xeon), summing to 59 s.", "r²SCAN+SOC single point with band energies, 2 runs (10 atoms, 36 k-points): 4 s (bands at 16 k-points) and 6 s (with a search for the band edges over many further k-points) on 16 vCPUs.", "Together these used 16 vCPU-minutes."]}}